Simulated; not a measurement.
{"formula": "YCo3O6", "space_group": "C2/m", "property": "surface energy and band edges", "of": {"face": "(1 3 1)", "termination": "3 O, with YCo3 at 0.16 Å beneath it as cut"}, "method": {"name": "r²SCAN+U (U = 2.3 eV on Co) on a slab, with HSE06 for the band edges that are marked so", "program": "dft", "known_error": "In our tests on ten faces, ionisation energies were on average 0.4 eV off in HSE06 and 0.8 in r²SCAN, and up to 1.1 and 1.7 too low (MgO), and seven faces' affinities 0.3 and 0.4 eV off on average, and up to 0.9 and 1.2; the surface energy is untested. No slab in those tests had a U."}, "notes": ["The slab has no spin, so any moment that Co would take up at the face is left out.", "The band edges are the crystal's own, and leave out the face's states in the gap.", "The cut breaks 11.5 Co–O (1.91 to 1.92 Å) and 3.8 Y–O (2.27 Å) bonds per nm², for the two new faces together.", "With a U, the d or f electrons at a face may have several states, and no other was sought.", "The slab is bare and stoichiometric. A learned potential (PET-OMat) chose its cut and starting positions, from which r²SCAN+U relaxed it, with its middle held. A reconstruction may have been missed.", "The remaining notes are on the crystal's structure and ground state.", "In a compound of low-spin Fe, Co or Ni without moments, the gap in r²SCAN+U can be too wide as well as too narrow."], "caution": "Some of these results are doubtful; see the notes after them.", "values": {"surface_energy_J_per_m2": 1.49, "ionisation_energy_eV": 5.82, "electron_affinity_eV": 3.0, "ionisation_energy_hse06_eV": 6.55, "electron_affinity_hse06_eV": 2.39, "gap_at_face_eV": 2.06, "filled_surface_states_above_valence_top_eV": 0.4, "empty_surface_states_below_conduction_bottom_eV": 0.37, "tensile_surface_stress_averaged_over_directions_N_per_m": 1.3, "outer_atoms_move_out_from_slab_middle_A": {"O": -0.02}}, "structure": {"cell": {"a": 4.877, "b": 8.441, "c": 5.483, "beta": 107.16}, "sites": [["Y", "2a", 0, 0, 0], ["Co", "2d", 0, 0.5, 0.5], ["Co", "4h", 0, 0.1685, 0.5], ["O", "4i", 0.2269, 0, 0.6914], ["O", "8j", 0.2325, 0.335, 0.6935]], "relaxed_in": "r²SCAN+U (U = 2.3 eV on Co)", "starting_structure": "a guess, made by putting other elements into another crystal's structure, and relaxing or resizing it with learned potentials", "slab": {"atoms": 80, "thickness_A": 16.6, "surface_cell": {"a": 6.78, "b": 8.34, "gamma": 67.0}}}, "ground_state": {"method": "r²SCAN+U", "program": "dft", "energy_above_hull_meV_per_atom": 20, "magnetic_order": "none"}, "notes_on_the_results": {"notes": ["The band edges in HSE06 rest on its gap for the crystal, of 4.16 eV. If this gap lies between the filled and the empty d levels of Co, HSE06 may overstate it, since in pyrite it sets such levels over 1 eV farther apart than GW does (Zhang and Jiang, 2021, Front. Chem. 9, 747972)."]}, "run_times": {"this_property": ["The learned potential PET-OMat, first guess at the structure, which DFT may not use (10 atoms): 7 s on 4 vCPUs (Intel Xeon).", "The learned potential PET-OMat, screening and relaxations of candidate slabs, 3 runs (at most 128 atoms): from 53 s (1 face) to 7.4 min (15 faces) on 16 vCPUs (AMD EPYC), summing to 9.6 min.", "r²SCAN+U relaxation in a fixed cell, 6 runs (cell with vacuum): from 13 s (30 atoms, 12 k-points, 6 steps) to 37 s (80 atoms, 6 k-points, 5 steps) on 16 vCPUs (AMD EPYC), summing to 2.2 min.", "r²SCAN+U single point, 5 runs (cell with vacuum): from 17 s (50 atoms, 20 k-points) to 28 s (80 atoms, 9 k-points) on 16 vCPUs (AMD EPYC), summing to 1.8 min.", "r²SCAN+U single point, 7 runs: from 9 s (10 atoms, 108 k-points) to 25 s (30 atoms, 20 k-points, cell with vacuum) on 4 vCPUs (AMD EPYC), summing to 1.9 min.", "r²SCAN+U single point with band energies, 3 runs (cell with vacuum): from 38 s (50 atoms, 20 k-points, bands at 38 k-points) to 58 s (80 atoms, 9 k-points, bands at 20 k-points) on 16 vCPUs (AMD EPYC), summing to 2.5 min.", "r²SCAN+U single point with band energies, 2 runs (10 atoms, bands at 1 k-point): 7 s (63 k-points) and 8 s (100 k-points) on 4 vCPUs (AMD EPYC).", "HSE06 single point with band energies (10 atoms, 100 k-points, bands at 10 k-points): 13 s on 16 vCPUs (AMD EPYC).", "HSE06 single point, 3 runs (cell with vacuum): from 17 s (30 atoms, 9 k-points) to 69 s (50 atoms, 4 k-points) on 16 vCPUs (AMD EPYC), summing to 2.2 min.", "Together these used 5.1 vCPU-hours.", "These runs were for 3 cuts of its faces together."]}}